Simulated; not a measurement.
{"formula": "K2Tl2Te2S", "space_group": "C2/m", "property": "band gap", "method": {"name": "HSE06, without phonons or spin–orbit coupling, but for the values that name the coupling", "program": "dft", "known_error": "In our tests HSE06 closed several narrow gaps, of up to 0.3 eV, and an optical one of 0.75 eV. A zero can also be false where the real crystal has a lower symmetry."}, "notes": ["The calculation keeps the crystal's symmetry, so it could miss a gap that needs orbitals or charges to order, or atoms to pair."], "caution": "The crystal's structure or ground state is in some doubt; see the notes after the results.", "structure": {"cell": {"a": 15.504, "b": 4.567, "c": 8.312, "beta": 121.44}, "sites": [["K", "4i", 0.464, 0, 0.2222], ["Tl", "4i", 0.1921, 0, 0.2754], ["Te", "4i", 0.1594, 0, 0.6256], ["S", "2a", 0, 0, 0]], "relaxed_in": "r²SCAN+rVV10", "starting_structure": "a calculated one from the Alexandria database"}, "values": {"band_gap_eV": 0.0, "band_gap_with_spin_orbit_eV": 0.0}, "ground_state": {"method": "r²SCAN+rVV10", "program": "dft", "energy_above_hull_meV_per_atom": 62, "band_gap_eV": 0.0, "band_gap_with_spin_orbit_eV": 0.0, "magnetic_order": "none"}, "notes_on_the_results": {"notes": ["The bands touch, cross or nearly do, so any gap is under 0.05 eV.", "The band edges aren't followed once the gap has closed, so how far the bands overlap or have crossed is unknown.", "When HSE06 is made self-consistent with spin–orbit coupling, any gap is still under 0.05 eV.", "The remaining notes are on the crystal's structure and ground state.", "The ground state's bands, in r²SCAN+rVV10, touch or overlap only slightly, and that functional can close a real gap."]}, "run_times": {"this_property": ["HSE06 single point with band energies (7 atoms, 72 k-points, bands at 7 k-points): 12 s on 16 vCPUs (AMD EPYC).", "HSE06+SOC single point with band energies (7 atoms, 72 k-points, bands at 4 k-points): 88 s on 16 vCPUs (AMD EPYC).", "Together these used 27 vCPU-minutes."]}}